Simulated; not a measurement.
{"formula": "NaFeS2", "space_group": "C2/m", "property": "lattice thermal conductivity", "of": {"temperature_K": 300}, "method": {"name": "harmonic phonons by finite displacements in r²SCAN+rVV10", "program": "Our DFT code for the forces and phonopy 4.13 for the interpolation, with our own scripts for the force constants and sums", "known_error": "In our tests of r²SCAN, 11 of 136 crystals with a measured structure had an imaginary mode, and in 7 crystals whose lowest mode was at 20i to 73i cm⁻¹, VASP's lay within 9 cm⁻¹ of it."}, "notes": ["Wavevectors q are in the reciprocal axes of the conventional cell.", "The remaining notes are on the crystal's structure and ground state.", "Another structure of this formula, one from our own calculations in space group P-1, lies 21 meV per atom below the crystal.", "Without a U, the gap in r²SCAN+rVV10 of a compound with moments on an open d shell can be several times too narrow.", "r²SCAN+rVV10 can choose the wrong magnetic order, or give one to a crystal that really has none."], "caution": "Some of these results are doubtful; see the notes after them.", "structure": {"cell": {"a": 11.972, "b": 5.321, "c": 6.045, "beta": 114.41}, "sites": [["Na", "4i", 0.1891, 0, 0.7576], ["Fe", "4g", 0, 0.2511, 0], ["S", "4i", 0.1394, 0, 0.2662], ["S", "4i", 0.4131, 0, 0.1781]], "relaxed_in": "r²SCAN+rVV10", "starting_structure": "a calculated one from the Materials Project"}, "values": {"conductivity_W_per_m_K": null}, "ground_state": {"method": "r²SCAN+rVV10", "program": "our DFT code", "energy_above_hull_meV_per_atom": 45, "magnetic_order": "antiferromagnetic"}, "notes_on_the_results": {"notes": ["No conductivity was calculated, since the Boltzmann equation needs every phonon to be real.", "There are imaginary modes at 2 of the 6 wavevectors that were calculated. The lowest calculated mode is 29i cm⁻¹ at q = (0, 0, 1/2). It has 82% of its kinetic energy on S and 18% on Na. S moves furthest. So the crystal would distort at 0 K, unless zero-point motion prevents it. Heat can make such a structure stable, which harmonic phonons can't show.", "The remaining notes are on the crystal's structure and ground state.", "The crystal's relaxation began in space group I222 with 8 atoms in the primitive cell, and didn't keep that symmetry."]}, "run_times": {"this_property": ["Our DFT code, r²SCAN+rVV10 single point (8 atoms, 128 k-points, spin-polarised): 30 s on 4 vCPUs (AMD EPYC).", "Our DFT code, r²SCAN+rVV10 single point, 67 runs (spin-polarised): from 10 s (8 atoms, 128 k-points) to 27 s (16 atoms, 64 k-points) on 16 vCPUs (AMD EPYC), summing to 21 min.", "Our DFT code, PBEsol+U single point, 2 runs (spin-polarised): 17 s (16 atoms, 30 k-points) and 23 s (8 atoms, 240 k-points) on 4 vCPUs (AMD EPYC).", "Our DFT code, PBEsol+U single point (16 atoms, 120 k-points, spin-polarised): 14 s on 16 vCPUs (AMD EPYC).", "Our DFT code, PBEsol+U relaxation (16 atoms, 30 k-points, spin-polarised, 6 steps): 15 s on 16 vCPUs (AMD EPYC).", "Our DFT code, PBEsol+U single point with band energies (8 atoms, 240 k-points, bands at 117 k-points, spin-polarised): 18 s on 16 vCPUs (AMD EPYC).", "Our DFT code, PBEsol+U single point with band energies, 2 runs (8 atoms, 240 k-points, spin-polarised): 28 s (bands at 15 k-points) and 36 s (bands at 48 k-points) on 4 vCPUs (AMD EPYC).", "Our DFT code, PBEsol+U DFPT permittivity and Born charges with their ground state (8 atoms, 120 k-points, further k-points of its own for the field's response, spin-polarised): 32 s on 16 vCPUs (AMD EPYC).", "phonopy, phonon spectrum and thermal properties from given force constants (8 atoms): 3 s on 4 vCPUs (AMD EPYC).", "phonopy, phonon density of states from given force constants (8 atoms): 3 s on 4 vCPUs (AMD EPYC).", "Together these used 6.2 vCPU-hours."]}}